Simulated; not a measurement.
{"formula": "AlC4N2H4Br3", "space_group": "C2/c", "property": "dielectric response", "method": {"name": "r²SCAN perturbation theory for the field, and r²SCAN+rVV10 finite displacements for the vibrations, at 0 K", "program": "dft"}, "notes": ["Harmonic stretches of bonds to H lie several per cent above the real ones.", "Any group that turns in the real crystal, and would add to the static permittivity, is held here in one orientation.", "The indices and the reflectance, at normal incidence, hold well below the gap and above the vibrations, and the polarisability is by Clausius and Mossotti's relation. A single permittivity is a mean over directions, and the single index and the reflectance follow from the mean electronic permittivity. The principal indices are listed lowest first, and the birefringence is their spread.", "Tensors have x along a and y in the plane of a and b, and a Born tensor is that of the atom at its site's listed position, with a row for each direction of the field. An element's sites are numbered in the structure's order.", "The listed frequencies are harmonic, at Γ and transverse, with each degenerate set given once. Stability away from Γ wasn't calculated.", "The remaining notes are on the crystal's structure and ground state.", "The gap in r²SCAN+rVV10 is typically 20 to 30% too narrow, by our tests."], "values": {"static_permittivity": 4.33, "electronic_permittivity": 3.13, "ionic_permittivity": 1.2, "refractive_index": 1.77, "principal_refractive_indices": [1.729, 1.744, 1.834], "birefringence": 0.105, "reflectance_below_the_gap": 0.077, "electronic_polarisability_Å3_per_formula_unit": 20.9, "static_permittivity_tensor": [[4.54, 0, 0.59], [0, 3.87, 0], [0.59, 0, 4.59]], "electronic_permittivity_tensor": [[3.14, 0, 0.18], [0, 3.04, 0], [0.18, 0, 3.21]], "born_charges_e": [{"site": "Al", "mean": 2.81, "tensor": [[2.76, 0, 0.26], [0, 2.54, 0], [0.17, 0, 3.13]]}, {"site": "C1", "mean": 0.06, "tensor": [[0.28, -0.08, 0.21], [0.21, 0.08, 0.66], [-0.27, -0.05, -0.18]]}, {"site": "C2", "mean": 0.06, "tensor": [[-0.03, -0.07, -0.36], [-0.42, -0.03, -0.52], [0.13, 0.16, 0.24]]}, {"site": "N", "mean": -0.54, "tensor": [[-0.54, 0.02, -0.26], [0.09, -0.25, -0.17], [-0.19, -0.16, -0.83]]}, {"site": "H1", "mean": 0.19, "tensor": [[0.13, -0.03, -0.02], [-0.02, 0.19, 0.04], [0.04, 0.02, 0.27]]}, {"site": "H2", "mean": 0.2, "tensor": [[0.18, 0.05, 0.06], [0.04, 0.18, 0.05], [0.02, 0.01, 0.24]]}, {"site": "Br1", "mean": -0.91, "tensor": [[-0.69, 0, -0.04], [0, -1.3, 0], [0.01, 0, -0.74]]}, {"site": "Br2", "mean": -0.92, "tensor": [[-1.05, -0.21, 0.26], [-0.24, -0.78, 0.17], [0.18, 0.1, -0.93]]}], "infrared_active_frequencies_cm-1": [49, 50, 68, 83, 89, 148, 149, 170, 174, 176, 186, 233, 294, 364, 365, 402, 407, 504, 504, 831, 831, 1004, 1005, 1080, 1081, 1125, 1125, 1141, 1143, 1254, 1256, 1439, 1439, 1514, 1515, 3201, 3201, 3207, 3207], "permittivity_that_each_adds": [0.01, 0.03, 0.06, 0.09, 0.1, 0.0, 0.07, 0.14, 0.01, 0.0, 0.12, 0.0, 0.25, 0.0, 0.0, 0.11, 0.12, 0.02, 0.04, 0.0, 0.0, 0.0, 0.0, 0.01, 0.0, 0.0, 0.0, 0.01, 0.0, 0.0, 0.0, 0.0, 0.01, 0.0, 0.0, 0.0, 0.0, 0.0, 0.0], "other_optical_frequencies_cm-1": [37, 52, 54, 76, 77, 78, 91, 102, 127, 133, 194, 256, 258, 265, 272, 280, 414, 431, 669, 676, 715, 715, 766, 768, 920, 920, 1004, 1005, 1053, 1053, 1244, 1249, 1357, 1358, 1547, 1547, 1648, 1648, 3199, 3199, 3210, 3210], "highest_polar_longitudinal_frequency_cm-1": 3208}, "structure": {"cell": {"a": 11.09, "b": 6.696, "c": 11.673, "beta": 103.91}, "sites": [["Al", "4e", 0, 0.2142, 0.25], ["C", "8f", 0.1691, 0.0998, 0.4857], ["C", "8f", 0.2361, 0.384, 0.4131], ["N", "8f", 0.1548, 0.2331, 0.3981], ["H", "8f", 0.1051, 0.0245, 0.9746], ["H", "8f", 0.2258, 0.4943, 0.3438], ["Br", "4e", 0, 0.8666, 0.25], ["Br", "8f", 0.1141, 0.3655, 0.1291]], "relaxed_in": "r²SCAN+rVV10", "starting_structure": "a measured one from the Crystallography Open Database"}, "ground_state": {"method": "r²SCAN+rVV10", "program": "dft", "energy_above_hull_meV_per_atom": 199, "magnetic_order": "none"}, "notes_on_the_results": {"notes": ["Of the 1.20 that the ions add to the mean permittivity, 0.25 comes from the vibration at 294 cm⁻¹ (kinetic energy 63% Al, 23% C and 11% N), 0.14 from that at 170 cm⁻¹ (35% C, 33% Br, 18% N and 12% Al) and 0.12 from that at 407 cm⁻¹ (83% Al and 13% Br). The polar vibrations' mean frequency, weighted by what each adds and taken over inverse squares, is 146 cm⁻¹. That leaves out those under 68 cm⁻¹, which together add only 0.04.", "The lowest optical vibration's kinetic energy is 91% Br, and the highest one's 91% H.", "The structure's symmetry forbids piezoelectricity."], "on_the_method": {"known_error": "In our tests against measurements, in r²SCAN, electronic permittivities of main-group and closed-shell compounds were typically 4% too high (65 crystals), and static ones under 20 were 4% off (85, mostly measured at room temperature), but no tested crystal was molecular or hydrogen-bonded."}}, "run_times": {"this_property": ["r²SCAN+rVV10 finite-difference Γ-point phonons with their ground state (28 atoms, 42 k-points): 3.4 min on 16 vCPUs (AMD EPYC).", "r²SCAN DFPT permittivity and Born charges with their ground state (28 atoms, 42 k-points, further k-points of its own for the field's response): 18 s on 16 vCPUs (AMD EPYC).", "Together these used 60 vCPU-minutes."]}}